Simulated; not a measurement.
{"material": "amorphous SiO₂/largely crystalline HfO₂ with an oxide layer of 75% Ba and 25% La", "family": "dipole layers between amorphous silica and largely crystalline hafnia", "design": {"dopant": "Ba", "codopant": "La", "share": 25}, "added_cations_1e14_per_cm2": {"Ba": 5.44, "La": 1.81}, "method": "Learned potentials made this structure. NEP89 quenched the two films, and PET-MAD relaxed them, and then, with every mass set to 25 u, melted the middle of the stack at 5000 K, held it at 3200 K for 4.5 ps, cooled it to 1400 K in 9 ps and then to 100 K, and relaxed it. r²SCAN at 500 eV (PAW, Γ point, dipole correction) then relaxed it for up to 12 steps, towards 0.12 eV/Å. Atoms tagged 0 stayed where the potentials put them, and those tagged 2 moved as one body. The undoped stacks' and crystalline oxides' values were calculated beforehand in the DFT code, with the same PAW files. A threshold shift is the vacuum step of a blank, which is the same stack with a layer of HfO₂, less this stack's.", "check_against_measurements": "This method missed its check: for six elements, differences between mean shifts were 0.32 V off, where 0.25 was allowed and predicting no change gives 0.44. That supports a large change's direction, and not its size. The other quantities are unchecked. No measured shift was compared for Ba.", "limits": "There is no silicon channel, gate metal or fixed charge, and the layer was put at the interface by hand. The potentials have no explicit long-range electrostatics. PET-MAD's energies favour large dipoles more than r²SCAN's do, so it probably exaggerates differences between layers. The slab's free faces can set its gap. The melt's height is fixed by an assumed volume for each oxide, which the added thickness mostly repeats.", "note": "This is one small glass. Its step scatters from glass to glass by 0.6 to 1.2 V, depending on the layer, so only the mean of many is a prediction. A state's shares are as the DFT code divides it among the atoms, and another division would give other shares.", "zero_of_the_shifts": "The blank only adds HfO₂ to HfO₂, which should shift nothing, yet its vacuum step lies 0.26 ± 0.05 V from that of the stack with no layer, for an unknown cause. So the zero of these shifts is unsure by about that much, and those from the blank were mostly more negative than the measured ones.", "threshold_shift_of_all_cells_V": {"mean": -1.266, "standard_error": 0.076, "cells": 128, "mean_from_the_stack_with_no_layer": -1.001}, "r2SCAN": {"vacuum_step_hafnia_less_silica_eV": -0.964, "slab_gap_eV": 3.841, "highest_filled_state_shares": {"O": 0.94, "Si": 0.01, "Hf": 0.02, "Ba": 0.02, "La": 0.0}, "lowest_empty_state_shares": {"O": 0.41, "Si": 0.0, "Hf": 0.59, "Ba": 0.0, "La": 0.0}, "threshold_shift_V": -0.711, "largest_force_left_eV_per_angstrom": 0.083, "dopants": {"Ba": {"effective_coordination_number": 5.64, "oxygen_bond_angstrom": 2.728, "share_of_its_oxygens_on_Si": 0.67, "share_of_its_oxygens_on_Hf": 0.44}, "La": {"effective_coordination_number": 5.0, "oxygen_bond_angstrom": 2.388, "share_of_its_oxygens_on_Si": 0.18, "share_of_its_oxygens_on_Hf": 0.82}}, "Si_O_Si_bridges": 43, "oxygens_on_one_Si": 11, "O_O_bonds": 0}, "structure_from_the_learned_potentials": {"cell_angstrom": [10.5, 10.5, 30.0], "elements": "O O O Si O O O Si Si Si O O O O Si O O O O O O O O O O Si Si O O O Si Si O Si O O Si O O O Si Si Si O Si O O Si O O O O O O O O Si O Si O O Si Si O Si O Si Si O Si O O O Hf O O Hf O O Hf O O O Hf O O Hf Hf Hf O O Hf Hf O O O Hf Hf O O O O O O O Hf O Hf Hf Hf O O O O O O O Hf O O Hf O O Hf O Hf O O O Hf Hf O Hf O O O O O O O O Hf Hf O O Ba O O Ba La O O Ba O O La O Ba Ba Ba O", "tags": "10011101101011011000001010011010111000100000101001110010001011000011011122122111111212222111221121222212211112121222111122112111111121211222212111111111111111111", "positions_angstrom": [[6.882, 1.108, 11.847], [8.244, 7.063, 5.287], [1.873, 1.411, 7.106], [3.49, 5.47, 11.207], [3.223, 5.672, 12.744], [2.359, 6.236, 10.292], [1.326, 9.439, 7.375], [6.366, 5.067, 10.596], [9.884, 2.695, 9.749], [7.905, 9.722, 8.582], [8.276, 2.872, 13.129], [9.821, 8.393, 6.565], [6.702, 9.042, 12.384], [1.823, 3.057, 13.072], [4.308, 3.884, 6.495], [2.294, 0.908, 11.711], [6.014, 4.023, 13.985], [9.495, 9.501, 8.912], [7.973, 9.884, 5.372], [5.726, 4.216, 5.772], [7.394, 2.097, 5.639], [3.8, 10.243, 7.6], [9.356, 8.318, 12.914], [7.485, 3.846, 7.688], [7.254, 5.758, 9.424], [7.238, 3.66, 6.076], [0.405, 1.994, 6.855], [0.78, 2.82, 10.565], [7.283, 4.986, 11.9], [1.698, 5.361, 7.842], [8.072, 9.116, 13.384], [2.68, 9.256, 8.223], [5.84, 3.551, 10.139], [3.068, 10.024, 11.259], [8.829, 1.835, 10.612], [7.784, 0.582, 7.701], [1.443, 4.853, 6.312], [3.001, 4.612, 5.801], [8.498, 5.255, 14.209], [8.394, 4.509, 5.297], [8.338, 4.94, 8.546], [3.43, 1.327, 7.496], [1.965, 6.646, 8.781], [0.536, 7.417, 8.838], [6.318, 10.211, 11.286], [4.382, 4.26, 8.099], [9.357, 4.234, 9.58], [0.031, 8.687, 7.968], [7.431, 8.528, 7.544], [2.501, 9.638, 9.789], [2.842, 8.949, 12.398], [8.438, 0.252, 13.504], [0.649, 3.451, 6.219], [0.347, 5.81, 5.508], [6.948, 9.768, 9.863], [4.195, 2.248, 6.408], [9.213, 5.822, 5.823], [9.158, 5.789, 7.45], [7.498, 4.298, 13.404], [9.852, 1.128, 5.975], [4.706, 8.02, 18.818], [1.157, 2.118, 11.995], [8.248, 0.815, 6.148], [3.086, 7.684, 8.162], [8.273, 8.459, 6.128], [10.147, 2.132, 8.251], [1.552, 7.657, 16.144], [4.37, 3.355, 9.436], [3.798, 1.894, 8.968], [8.568, 1.513, 12.274], [1.137, 7.386, 14.608], [5.02, 5.971, 10.826], [9.167, 1.036, 22.437], [5.244, 9.873, 23.138], [7.698, 2.648, 19.752], [3.97, 2.73, 24.336], [5.443, 6.193, 22.825], [5.947, 6.069, 16.738], [9.495, 7.958, 22.012], [3.749, 4.19, 20.252], [10.162, 4.484, 18.549], [10.354, 10.081, 20.453], [5.102, 4.198, 18.649], [2.863, 7.756, 24.082], [7.231, 7.852, 18.578], [1.075, 4.406, 22.643], [5.337, 2.66, 22.795], [7.797, 0.993, 23.974], [0.405, 6.402, 22.625], [3.424, 3.903, 10.647], [7.826, 9.541, 20.38], [6.15, 9.506, 19.11], [2.623, 4.409, 23.945], [3.424, 9.711, 24.53], [8.979, 3.866, 22.197], [7.174, 6.97, 21.771], [0.004, 2.604, 22.902], [3.392, 7.894, 20.401], [6.042, 8.142, 23.627], [6.892, 5.981, 24.323], [3.829, 4.313, 22.3], [6.357, 4.379, 22.418], [7.623, 5.578, 19.464], [8.757, 9.514, 23.936], [1.168, 8.351, 23.172], [0.927, 6.167, 19.068], [2.491, 2.437, 20.248], [3.722, 10.039, 16.862], [8.976, 4.181, 20.162], [8.018, 7.615, 23.497], [2.326, 0.363, 18.222], [9.166, 2.663, 24.455], [2.334, 9.652, 20.558], [1.492, 2.739, 24.508], [1.593, 6.165, 24.386], [1.147, 0.747, 22.967], [7.33, 0.593, 18.394], [8.477, 7.456, 20.197], [6.147, 2.373, 16.732], [4.76, 0.687, 18.728], [10.254, 9.843, 22.374], [3.896, 7.783, 22.424], [5.691, 9.678, 16.896], [6.031, 2.336, 18.712], [6.18, 0.05, 24.713], [5.858, 6.27, 18.657], [2.365, 4.692, 18.901], [10.015, 0.688, 18.221], [9.949, 5.904, 20.727], [3.525, 0.728, 20.344], [8.834, 0.838, 19.833], [1.883, 6.57, 20.979], [7.929, 4.307, 23.821], [4.687, 6.071, 20.531], [6.46, 0.932, 22.409], [10.015, 7.795, 18.899], [1.1, 6.334, 16.97], [6.69, 2.746, 24.304], [9.322, 6.039, 23.833], [3.846, 0.934, 22.46], [4.048, 6.021, 24.344], [0.849, 9.48, 18.731], [2.722, 1.13, 24.106], [5.004, 2.501, 20.631], [3.627, 0.668, 15.348], [4.545, 7.656, 13.82], [0.748, 9.02, 16.668], [2.115, 7.864, 18.776], [8.578, 6.766, 16.258], [7.254, 0.485, 16.018], [3.132, 8.22, 16.089], [10.307, 1.353, 12.505], [0.245, 5.954, 12.78], [7.523, 8.805, 14.879], [4.691, 10.397, 11.205], [1.05, 2.595, 18.478], [5.0, 9.627, 20.873], [0.859, 9.892, 13.968], [4.525, 4.263, 16.002], [4.327, 2.285, 12.987], [10.211, 2.446, 20.41]]}, "structure_after_r2SCAN": {"cell_angstrom": [10.5, 10.5, 30.0], "elements": "O O O Si O O O Si Si Si O O O O Si O O O O O O O O O O Si Si O O O Si Si O Si O O Si O O O Si Si Si O Si O O Si O O O O O O O O Si O Si O O Si Si O Si O Si Si O Si O O O Hf O O Hf O O Hf O O O Hf O O Hf Hf Hf O O Hf Hf O O O Hf Hf O O O O O O O Hf O Hf Hf Hf O O O O O O O Hf O O Hf O O Hf O Hf O O O Hf Hf O Hf O O O O O O O O Hf Hf O O Ba O O Ba La O O Ba O O La O Ba Ba Ba O", "tags": "10011101101011011000001010011010111000100000101001110010001011000011011122122111111212222111221121222212211112121222111122112111111121211222212111111111111111111", "positions_angstrom": [[6.804, 1.046, 11.775], [8.244, 7.063, 5.287], [1.873, 1.411, 7.106], [3.488, 5.441, 11.244], [3.206, 5.612, 12.776], [2.391, 6.219, 10.279], [1.326, 9.439, 7.375], [6.375, 5.008, 10.586], [9.867, 2.674, 9.752], [7.905, 9.722, 8.582], [8.061, 2.658, 13.219], [9.821, 8.393, 6.565], [6.522, 8.972, 12.264], [1.853, 3.021, 13.075], [4.308, 3.884, 6.495], [2.19, 0.834, 11.694], [5.829, 4.024, 13.783], [9.495, 9.501, 8.912], [7.973, 9.884, 5.372], [5.726, 4.216, 5.772], [7.394, 2.097, 5.639], [3.8, 10.243, 7.6], [9.144, 8.083, 12.538], [7.485, 3.846, 7.688], [7.246, 5.749, 9.421], [7.238, 3.66, 6.076], [0.405, 1.994, 6.855], [0.742, 2.81, 10.6], [7.382, 4.814, 11.816], [1.698, 5.361, 7.842], [7.964, 8.929, 13.141], [2.68, 9.256, 8.223], [5.84, 3.509, 10.104], [3.021, 9.982, 11.226], [8.802, 1.795, 10.595], [7.784, 0.582, 7.701], [1.443, 4.853, 6.312], [3.001, 4.612, 5.801], [8.401, 5.058, 14.161], [8.394, 4.509, 5.297], [8.338, 4.94, 8.546], [3.43, 1.327, 7.496], [1.965, 6.646, 8.781], [0.536, 7.417, 8.838], [6.214, 10.174, 11.196], [4.382, 4.26, 8.099], [9.351, 4.219, 9.579], [0.031, 8.687, 7.968], [7.431, 8.528, 7.544], [2.418, 9.64, 9.765], [2.881, 8.879, 12.334], [8.439, 0.035, 13.259], [0.649, 3.451, 6.219], [0.347, 5.81, 5.508], [6.904, 9.738, 9.812], [4.195, 2.248, 6.408], [9.213, 5.822, 5.823], [9.158, 5.789, 7.45], [7.368, 4.152, 13.354], [9.852, 1.128, 5.975], [4.299, 7.903, 18.354], [1.127, 2.097, 12.028], [8.248, 0.815, 6.148], [3.086, 7.684, 8.162], [8.273, 8.459, 6.128], [10.147, 2.132, 8.251], [1.202, 7.514, 15.781], [4.358, 3.353, 9.433], [3.798, 1.894, 8.968], [8.5, 1.43, 12.232], [0.817, 7.201, 14.258], [5.044, 5.904, 10.884], [8.769, 0.879, 21.978], [4.846, 9.716, 22.679], [7.292, 2.528, 19.264], [3.572, 2.573, 23.877], [5.045, 6.037, 22.366], [5.328, 6.026, 16.252], [9.096, 7.808, 21.554], [3.359, 4.029, 19.792], [9.757, 4.359, 18.095], [9.959, 9.948, 19.992], [4.689, 4.046, 18.159], [2.465, 7.599, 23.623], [6.822, 7.701, 18.13], [0.677, 4.249, 22.184], [4.939, 2.503, 22.336], [7.399, 0.837, 23.514], [0.008, 6.246, 22.166], [3.41, 3.886, 10.639], [7.434, 9.376, 19.948], [5.764, 9.35, 18.673], [2.225, 4.252, 23.486], [3.026, 9.554, 24.072], [8.57, 3.698, 21.736], [6.774, 6.793, 21.313], [-0.393, 2.448, 22.443], [3.004, 7.758, 19.947], [5.644, 7.985, 23.168], [6.494, 5.824, 23.864], [3.431, 4.156, 21.841], [5.96, 4.222, 21.959], [7.234, 5.432, 18.948], [8.359, 9.358, 23.477], [0.771, 8.194, 22.714], [0.557, 5.994, 18.671], [2.09, 2.283, 19.811], [3.422, 10.029, 16.456], [8.56, 4.045, 19.7], [7.62, 7.458, 23.038], [1.894, 0.223, 17.772], [8.768, 2.506, 23.996], [1.943, 9.508, 20.126], [1.094, 2.582, 24.048], [1.196, 6.008, 23.927], [0.749, 0.59, 22.508], [6.905, 0.456, 18.032], [8.067, 7.297, 19.758], [5.8, 2.186, 16.262], [4.344, 0.54, 18.243], [9.856, 9.687, 21.915], [3.499, 7.626, 21.965], [5.376, 9.556, 16.396], [5.626, 2.199, 18.224], [5.783, -0.106, 24.254], [5.424, 6.136, 18.168], [1.97, 4.508, 18.445], [9.544, 0.536, 17.746], [9.544, 5.741, 20.302], [3.118, 0.583, 19.898], [8.43, 0.709, 19.42], [1.508, 6.391, 20.541], [7.531, 4.15, 23.362], [4.282, 5.92, 20.033], [6.062, 0.775, 21.95], [9.624, 7.615, 18.49], [0.805, 6.165, 16.59], [6.293, 2.589, 23.844], [8.924, 5.882, 23.374], [3.449, 0.777, 22.0], [3.65, 5.865, 23.885], [0.439, 9.324, 18.285], [2.324, 0.973, 23.647], [4.607, 2.342, 20.161], [3.281, 0.663, 14.966], [4.64, 7.538, 13.921], [0.237, 8.786, 16.274], [1.703, 7.718, 18.364], [8.475, 6.616, 16.081], [7.127, 0.351, 15.698], [2.706, 8.24, 15.735], [10.238, 1.429, 12.557], [-0.055, 5.755, 12.498], [7.462, 8.634, 14.652], [4.61, 10.428, 11.068], [0.63, 2.445, 18.031], [4.603, 9.485, 20.416], [0.733, 9.675, 13.641], [3.929, 4.16, 15.53], [4.335, 2.116, 12.87], [9.794, 2.3, 19.959]]}, "run_times": ["melt and quench of 2 cells with the learned potential PET-MAD, 64 runs (161 atoms): 2,527 to 5,559 s each on 4 vCPUs (AMD EPYC, Intel Xeon).", "r²SCAN relaxation, 128 runs (161 atoms): 138 to 1,475 s each on 16 vCPUs (AMD EPYC, Intel Xeon).", "HSE06 single point, 4 runs (161 atoms): 414 to 770 s each on 16 vCPUs (AMD EPYC, Intel Xeon)."]}